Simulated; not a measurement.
{"formula": "TiPdCd", "space_group": "P4/nmm", "property": "optical response and colour of a metal", "method": {"name": "r²SCAN", "program": "dft", "known_error": "In our tests on 21 metals, its reflectance near 633 nm missed the measured one by 4 percentage points in the median, but by 19 to 28 in copper, TiN and AuAl₂, and in an earlier test by 38 in VN."}, "notes": ["The spectrum is that of independent particles, without local fields or spin–orbit coupling. The free electrons' damping isn't calculated, but taken as 0.1 eV. The transitions between bands are smeared by 0.1 eV, and their lifetimes, which would smooth peaks and dips, are left out.", "A reflectance is a flat surface's at normal incidence, and the colour is that of its mirror reflection in daylight. They and ε are means over polarisations. The film is free-standing and has that mean ε, and the sunlight is AM1.5G. The sphere is far smaller than the wavelength, and a value for a range is a mean over photon energy.", "The lowest plasmon is taken as the first energy at which ε₁ rises through zero with an ε₂ under 2, or under 5 if that zero is sharp. The strongest peak of energy loss can lie far higher. Over 8 eV ε₁ often grazes zero, so the plasmon can be many eV wide, and another zero could have counted. Its energy hasn't been tested against measurement."], "structure": {"origin_choice": 2, "cell": {"a": 3.125, "c": 10.59}, "sites": [["Ti", "2c", 0.25, 0.25, 0.0814], ["Pd", "2c", 0.25, 0.25, 0.7789], ["Cd", "2c", 0.25, 0.25, 0.3956]], "relaxed_in": "r²SCAN", "starting_structure": "a calculated one from the Alexandria database"}, "values": {"unscreened_plasma_energy_of_free_electrons_eV": 4.81, "least_unscreened_plasma_energy_over_polarisations_eV": 2.78, "polarisation_of_plasmon_and_onset": "across c", "lowest_plasmon_eV": 10.32, "interband_onset_eV": null, "reflectance_percent": {"450 nm": 55, "550 nm": 64, "633 nm": 69, "650 nm": 67}, "permittivity_at_633_nm": {"ε1": -13, "ε2": 28}, "interband_ε2": {"0.5 eV": 70, "0.75 eV": 36, "1 eV": 29, "1.25 eV": 31, "1.5 eV": 38, "2 eV": 25, "3 eV": 13, "5 eV": 7.1}, "plasmonic_quality_−ε1/ε2_at_633_nm": 0.47, "colour_CIELAB": {"L*": 84, "a*": 1, "b*": 8, "C*": 8}, "sunlight_absorbed_by_an_opaque_piece_percent": 35, "daylight_through_a_10_nm_film_percent": 22, "width_of_hyperbolic_range_eV": 0.0, "absorption_of_a_small_sphere_in_water_um2_per_um3": {"400 to 700 nm": 16, "700 to 1350 nm": 4.3}, "mean_interband_ε2_from_800_to_2500_nm": 36}, "ground_state": {"method": "r²SCAN", "program": "dft", "energy_above_hull_meV_per_atom": 0, "magnetic_order": "none"}, "notes_on_the_results": {"notes": ["The free electrons' plasma energy is 4.81 eV (5.6 across c and 2.8 along c). The plasmon is given for light polarised across c, where the crystal conducts best. With the transitions between bands, the lowest plasmon lies at 10.32 eV, where that polarisation's ε₁ rises through zero and ε₂, with the free electrons' part, is 1.1.", "Up to 8 eV, the mean ε₂ of the transitions between bands has a local peak of 38 at 1.5 eV. For light polarised across c, the ε₂ of the transitions between bands is already over 1 at 0.3 eV, the lowest energy that is looked at, so no onset is given. A clear window, in which it stays under 1 just above the plasmon, is looked for only where the plasmon lies under 5 eV.", "At 633 nm, depending on the polarisation, it reflects 67% across c and 73% along c, a contrast of 7 points by the unrounded values.", "The absorption of a small sphere of it in water has no strong, clear peak between 0.5 and 5 eV, but rises to 75 μm² per μm³ by 5 eV. The sphere's plasmon needs ε₁ near −3.5 and a small ε₂.", "From 0.77 eV to 1.49 eV, ε₁ is negative for one polarisation and positive for another, and that is the widest of several such stretches. But to count as hyperbolic it has to be larger in size than ε₂ in both, and no such range is 0.05 eV wide. Within that stretch it comes nearest at 1.13 eV, where ε is −11 + 25i across c and 18 + 41i along c."]}, "run_times": {"this_property": ["r²SCAN single point with independent-particle optics (6 atoms, 588 k-points, 147-point k-mesh for the optics, 104 bands, k·p interpolation between the k-points): 69 s on 4 vCPUs (Intel Xeon)."]}}